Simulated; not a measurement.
{"material": "amorphous Hf₅₈Al₁₇Sc₁₅Mg₁₀ oxide", "family": "amorphous high-κ oxides", "design": {"base": "Hf", "second": "Mg", "second_percent": 10, "third": "Al", "third_percent": 17, "fourth": "Sc", "fourth_percent": 15, "nitrogen": 0}, "nominal_atomic_percent": {"Al": 6.2, "Hf": 21.17, "Mg": 3.65, "O": 63.5, "Sc": 5.47}, "method": "One cell of this glass, which learned potentials quenched from the melt and DFT then relaxed. One cell's values scatter about the glass's. Springs kept the hot anions from pairing. So fast a quench leaves more disorder than a real glass has, and the composition may really crystallise or unmix. VASP then calculated the cells in r²SCAN+rVV10 at one k-point, without spin. A cell counts as relaxed if no force is over 0.15 eV/Å. A learned potential proposes how the ions follow a strain or a field, and directions in which it slides are pinned. That can leave one cell's modulus a fifth too high. The moduli are Voigt's averages, an upper bound. Neighbours are counted within 1.32 times the cation's usual distance to its three nearest anions, and their means are over the cations. The mean bond length averages each kind of bond's median. The formation energy is from the elements' crystals and molecules, whose runs had their own cutoff and k-meshes, with no correction. The electrons' responses are plain r²SCAN's. The spectrum is of independent electrons on a finer mesh, with the empty bands raised by HSE06's shift. Tauc's line is fitted where α is 30,000 to 200,000 per cm, and no gap is given where it ends well below the cells' lowest transitions. The index is at 633 nm, from ε∞ in a finite field, with that spectrum's dispersion.", "check_against_measurements": {"summary": "Against measurements on dense films and bulk glasses of oxides and oxynitrides, this method's mean error, and its root-mean-square error in a change, were: density 1% low and 5% (45 cases); Young's modulus 18% low and 21% (29 cases); index 1% high and 3% (34 cases); dielectric constant κ 3% low and 37% (76 cases); Tauc gap 13% low and 23% (31 cases, and 1 with no value). Over amorphous materials of all sorts, they were 1% high and 2% for 50 bond lengths, and 1% high and 13% for 53 coordination numbers. No formation energy or thermal conductivity was compared.", "properties": {"density": {"bar": "met", "least_change_taken_as_resolved": "12%"}, "Young's modulus": {"bar": "missed, with an error in a change of 21% (23% among films), against a bar of 11% and 64% for predicting no change", "least_change_taken_as_resolved": "26%"}, "refractive index": {"bar": "missed, with an error in a change of 4.1% among films, against a bar of 3.5% and 19% for predicting no change", "least_change_taken_as_resolved": "7%"}, "dielectric constant κ": {"bar": "missed, with an error in a change of 37% (45% among films), against a bar of 15% and 90% for predicting no change", "least_change_taken_as_resolved": "57%"}, "Tauc gap": {"bar": "missed, with an error in a change of 23%, against a bar of 9% and 39% for predicting no change", "least_change_taken_as_resolved": "26%"}, "mean bond length": {"bar": "missed, with an error in a change of 2.7% among films, against a bar of 2% and 22% for predicting no change", "least_change_taken_as_resolved": "4%"}, "mean coordination number": {"bar": "missed, with an error in a change of 13% (15% among films), against a bar of 10% and 69% for predicting no change", "least_change_taken_as_resolved": "17%"}}}, "atoms_in_the_cell": {"Al": 7, "Hf": 21, "Mg": 3, "O": 63, "Sc": 5}, "density_g_per_cm3": 7.387, "youngs_modulus_gpa": 135.121, "mean_coordination": 5.833, "mean_bond_length_angstrom": 2.06, "formation_energy_ev_per_atom": -3.589, "bulk_modulus_gpa": 129.239, "shear_modulus_gpa": 50.96, "failures": [], "structure_from_the_learned_potential": {"cubic_cell_side_angstrom": 10.575, "positions_angstrom": {"Al": [[1.59, 9.555, 10.174], [4.27, 8.323, 3.84], [3.398, 5.02, 9.085], [0.592, 4.717, 4.608], [4.203, 9.408, 0.906], [10.387, 3.264, 1.712], [4.799, 0.219, 6.04]], "Hf": [[0.462, 5.97, 0.093], [3.004, 5.999, 5.733], [1.613, 7.742, 2.649], [6.635, 7.899, 6.342], [9.325, 6.208, 6.509], [7.52, 4.367, 1.389], [7.701, 2.967, 6.963], [9.155, 7.324, 3.469], [2.774, 4.725, 2.777], [4.349, 3.223, 6.773], [9.793, 8.251, 8.767], [7.25, 7.606, 0.915], [4.045, 8.094, 8.279], [1.75, 9.046, 6.212], [5.792, 2.374, 9.418], [9.865, 10.236, 2.214], [1.777, 1.934, 5.323], [4.495, 1.444, 3.217], [6.002, 5.58, 4.16], [8.909, 2.195, 4.268], [1.928, 2.426, 9.343]], "Mg": [[0.262, 4.407, 8.006], [6.5, 5.864, 8.689], [6.726, 10.472, 8.133]], "O": [[10.539, 1.505, 2.516], [3.541, 2.971, 2.257], [9.618, 5.706, 4.516], [2.252, 0.706, 10.161], [4.006, 0.444, 1.56], [7.709, 1.852, 8.705], [8.629, 9.898, 7.974], [0.766, 0.216, 5.878], [7.315, 3.119, 5.015], [2.415, 1.04, 3.658], [4.727, 10.08, 4.243], [5.915, 9.063, 0.989], [3.933, 3.304, 9.4], [2.494, 2.305, 7.228], [4.165, 1.779, 5.275], [4.751, 7.131, 6.383], [5.919, 8.648, 8.184], [6.716, 2.68, 0.55], [6.956, 5.799, 0.0], [2.646, 8.319, 4.624], [2.429, 4.005, 4.831], [7.325, 6.04, 5.627], [0.854, 7.882, 10.095], [8.6, 8.238, 10.338], [0.041, 2.976, 5.024], [5.98, 7.846, 4.097], [2.386, 7.43, 7.266], [0.086, 8.788, 3.627], [0.39, 9.993, 8.921], [8.761, 3.282, 2.571], [1.162, 2.761, 0.633], [8.839, 1.444, 6.302], [5.779, 0.467, 9.864], [6.093, 3.967, 7.96], [0.091, 2.473, 8.625], [8.977, 4.383, 7.244], [3.284, 4.852, 7.358], [3.325, 8.952, 10.01], [6.466, 0.915, 2.851], [0.754, 5.376, 6.33], [10.154, 6.198, 8.722], [8.349, 8.399, 5.131], [3.525, 9.84, 6.918], [6.477, 10.024, 6.031], [9.626, 4.545, 0.6], [5.444, 1.487, 7.38], [0.827, 4.165, 2.838], [1.705, 4.715, 9.486], [8.903, 0.421, 0.524], [10.427, 8.234, 6.689], [10.396, 6.984, 1.869], [7.939, 7.125, 7.766], [5.997, 4.327, 2.659], [2.198, 6.059, 1.342], [1.594, 6.208, 4.015], [4.52, 6.339, 9.23], [8.803, 0.202, 4.02], [1.139, 9.765, 1.399], [4.881, 4.545, 5.422], [8.159, 8.926, 2.375], [3.534, 8.412, 2.21], [4.048, 6.222, 3.746], [7.663, 6.296, 2.491]], "Sc": [[6.913, 0.501, 0.927], [9.341, 10.062, 6.016], [2.0, 1.234, 1.661], [9.502, 0.897, 9.07], [6.898, 9.772, 3.943]]}}, "structure_relaxed_by_dft": {"cubic_cell_side_angstrom": 10.563, "positions_angstrom": {"Al": [[1.59, 9.552, 10.169], [4.27, 8.302, 3.834], [3.385, 5.017, 9.079], [0.594, 4.708, 4.593], [4.203, 9.401, 0.902], [10.362, 3.27, 1.711], [4.792, 0.223, 6.032]], "Hf": [[0.452, 5.969, 0.097], [2.997, 5.996, 5.728], [1.616, 7.741, 2.646], [6.629, 7.895, 6.342], [9.33, 6.208, 6.505], [7.489, 4.351, 1.386], [7.703, 2.978, 6.952], [9.139, 7.306, 3.473], [2.781, 4.729, 2.771], [4.341, 3.225, 6.762], [9.785, 8.249, 8.762], [7.241, 7.586, 0.925], [4.039, 8.093, 8.263], [1.742, 9.034, 6.202], [5.777, 2.354, 9.396], [9.86, 10.214, 2.223], [1.775, 1.938, 5.311], [4.502, 1.455, 3.213], [6.015, 5.556, 4.158], [8.894, 2.187, 4.254], [1.93, 2.42, 9.322]], "Mg": [[0.267, 4.403, 8.001], [6.49, 5.848, 8.682], [6.728, 10.461, 8.116]], "O": [[10.515, 1.51, 2.523], [3.494, 2.947, 2.24], [9.616, 5.694, 4.514], [2.256, 0.709, 10.164], [4.02, 0.444, 1.565], [7.698, 1.842, 8.684], [8.626, 9.894, 7.963], [0.763, 0.22, 5.867], [7.313, 3.164, 5.0], [2.419, 1.026, 3.658], [4.722, 10.067, 4.24], [5.911, 9.042, 0.995], [3.927, 3.3, 9.377], [2.486, 2.305, 7.212], [4.168, 1.783, 5.264], [4.74, 7.139, 6.373], [5.916, 8.646, 8.175], [6.711, 2.664, 0.539], [6.937, 5.791, 0.002], [2.653, 8.292, 4.626], [2.433, 3.992, 4.817], [7.325, 6.038, 5.632], [0.854, 7.88, 10.086], [8.598, 8.219, 10.341], [0.039, 2.974, 5.009], [5.979, 7.83, 4.096], [2.373, 7.428, 7.267], [0.086, 8.768, 3.645], [0.398, 9.992, 8.908], [8.738, 3.289, 2.568], [1.125, 2.75, 0.618], [8.808, 1.445, 6.266], [5.778, 0.448, 9.845], [6.09, 3.955, 7.949], [0.091, 2.467, 8.6], [8.982, 4.381, 7.245], [3.274, 4.848, 7.356], [3.323, 8.951, 9.995], [6.475, 0.916, 2.858], [0.766, 5.367, 6.318], [10.15, 6.194, 8.716], [8.338, 8.387, 5.125], [3.518, 9.829, 6.904], [6.474, 10.016, 6.017], [9.594, 4.548, 0.599], [5.432, 1.479, 7.368], [0.829, 4.164, 2.826], [1.698, 4.705, 9.487], [8.896, 0.416, 0.533], [10.413, 8.221, 6.681], [10.378, 6.981, 1.871], [7.946, 7.129, 7.764], [5.953, 4.287, 2.654], [2.198, 6.067, 1.338], [1.601, 6.192, 4.005], [4.51, 6.335, 9.21], [8.797, 0.187, 4.01], [1.14, 9.745, 1.405], [4.862, 4.565, 5.424], [8.154, 8.897, 2.378], [3.536, 8.409, 2.207], [4.057, 6.218, 3.73], [7.642, 6.26, 2.502]], "Sc": [[6.902, 0.501, 0.926], [9.334, 10.054, 6.0], [2.002, 1.262, 1.667], [9.488, 0.904, 9.084], [6.891, 9.746, 3.934]]}}, "run_times": ["melt and quench on the learned potential PET-MAD-S 1.6 (with VASP's single points, to correct its pressure), 6 runs (99 to 104 atoms): 6,159 to 8,494 s each on 4 vCPUs (AMD EPYC).", "r²SCAN+rVV10 relaxation in VASP, 6 runs (99 to 104 atoms): 319 to 864 s each on 16 vCPUs (AMD EPYC, Intel Xeon).", "r²SCAN response to a field in VASP, 4 runs (99 to 104 atoms): 1,810 to 2,814 s each on 16 vCPUs (AMD EPYC).", "r²SCAN+rVV10 force constants in VASP, 4 runs (99 to 104 atoms): 780 to 972 s each on 16 vCPUs (AMD EPYC).", "r²SCAN+rVV10 elastic constants in VASP, with no result: 1,276 s on 16 vCPUs (Intel Xeon).", "HSE06 levels in VASP, 4 runs (99 to 104 atoms): 281 to 339 s each on 16 vCPUs (AMD EPYC, Intel Xeon).", "r²SCAN optical spectrum in VASP, 4 runs (99 to 104 atoms): 673 to 1,054 s each on 16 vCPUs (AMD EPYC, Intel Xeon).", "r²SCAN+rVV10 elastic constants in VASP, 5 runs (99 to 104 atoms): 1,429 to 4,394 s each on 16 vCPUs (AMD EPYC, Intel Xeon)."]}